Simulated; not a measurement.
{"subject": "A step of wet etching: the Si–N bond of Si(NH₂)₂(OH)–N(SiH₃)₂, attacked in water by water, helped by NH₃, with 3 further water molecules", "context": "The cluster is a free molecule that stands for one site of silicon nitride, with no lattice to hold it. The etchant is met in ammonia and the SC-1 clean. Clusters and etchants are crossed systematically, so this needn't be a workable etch, and one step's rate isn't a film's etch rate.", "cluster_smiles": "N[Si:1](N)(O)[N:2]([SiH3])[SiH3]", "etchant_smiles": "[OH2:3].N", "numbered_atoms": "1 is the centre, 2 leaves it, and 3 or an atom like it attacks. Protons on N, O, S and halogens are free to move, so the names are of the starting forms.", "total_charge": 0, "method": {"search": "A learned potential (OrbMol-v2), with a correction for the solvent that we fitted to DFT, searched at random for the complexes, intermediates and saddles, with protons passing directly or by way of the other molecules. It kept only paths on which the named etchant breaks the named bond, though a water may bind the centre too, and which leave the cluster's other bonds whole. So an attack by another of the molecules, on another bond or on a capping group may be faster. Most of that search ran on a quicker network that we taught to copy the potential, which then refined the lowest. All structures are closed shells, so no path by way of radicals, or of the solid's own electrons and holes, was searched.", "structures_and_vibrations": "B3LYP-D4 in PySCF, in a C-PCM continuum of water with SMD's radii (but at least 2 Å for metals), then converged the lowest candidates, followed each saddle downhill to both its ends by relaxations in short steps, and gave the vibrations, by differences of its forces. Its basis is def2-SVP on H to F, and def2-TZVP on heavier atoms without the main groups' f functions, with diffuse functions on N, chalcogens and halogens. Every structure, vibration and energy here is from DFT or beyond. ", "energies": "Final energies are single points by PySCF, in the def2-TZVPD basis with density fitting, in SMD's continuum of water at 25 °C, with SMD18's radii for Br and I and at least 2 Å for each metal. Elements past Kr have def2's scalar-relativistic core potentials, and there is no other relativity, no spin–orbit coupling and no counterpoise correction. The second continuum is C-PCM, with 1.2 times the van der Waals radii (1.32 Å for H, and at least 2.4 Å for metals) and no surface tensions. The values in a vacuum are on the same structures. There most ions with two or more negative charges don't bind their last electrons, which only the basis holds in. CCSD(T) is a composite estimate of its basis limit in a vacuum, with ωB97M-V's solvation energy added: Hartree–Fock in quadruple zeta, MP2's correlation extrapolated from triple and quadruple zeta (both by PySCF), and Psi4's DLPNO-CCSD(T) less its local MP2 in triple zeta, with its normal cut-offs, but for a tight one on pairs and looser ones on triples. The bases are jun-cc-pV(n+d)Z for H, B to F and Al to Cl, cc-pwCVnZ for the d block, and aug-cc-pwCVnZ less its highest diffuse shell for the heavier p block, with core potentials from Cu on. The d block's outer cores and the heavier p block's d shells are correlated, and other cores are frozen. On 14 small reactions of ours, the local approximation was 0.014 eV (0.6% of their mean size) from canonical CCSD(T) on average, and at most 0.04 eV (3%), and bound every complex a little too weakly.", "charges_and_bond_orders": "Charges, Wiberg's bond orders (both in intrinsic atomic orbitals) and frontier levels are ωB97M-V's in SMD. Atoms are numbered by their lines in that point's own structure, and angles are in degrees.", "free_energies": "A free energy adds to each method's energy the zero-point and thermal terms of a rigid rotor and harmonic oscillator, with Grimme's free-rotor entropy for soft modes, at 1 mol/L. Each state is the lowest arrangement that was found for it, with no symmetry number or entropy of conformers, so values are for one bond. Changes of conformer and of hydrogen bonds, the moves of protons away from an intermediate's centre or within the reactants' and products' complexes, and a metal's uptake of water are all taken to be fast.", "barriers_and_rates": "The barrier is the largest rise in free energy along the path, from the separate reactants, their complex, or any intermediate that is reached before that rise's top. B3LYP-D4, with estimated thermal terms, judges which minima off the path are so reached. But where such a minimum seemed deep enough to raise the barrier, and its way in lay within about 30 kJ/mol of that top, ωB97M-V at 25 °C settles it for all methods. Every method's barrier is along the path that is lowest by ωB97M-V, which needn't be its own lowest. Rates are Eyring's, with no tunnelling or recrossing. The continuum is that of pure water at 25 °C at every temperature, which is a rough stand-in for a hot or concentrated bath, and its own entropy is counted in the energy. Bringing molecules together costs a gas's entropy here, so a barrier from the separate reactants probably grows too fast with temperature, by roughly 15 kJ/mol in 100 K, and these rates give no reliable activation energy."}, "known_errors": "These calculations missed their check against measurements, in every method. On 31 measured rates of molecules in water, ωB97M-V's barriers are 13 kJ/mol (17%) off on average, which is over a hundredfold in rate. It orders 49 of 53 clearly different pairs of molecules' rates rightly, but its differences are about as far off as the measured ones are large. Against 19 etch rates of Si, Ge and their compounds, each taken as one site's barrier, it's 27 kJ/mol (30%) off, and orders only 16 of 21 clear pairs rightly, so it doesn't predict selectivities. Its 22 activation energies are 30 kJ/mol (51%) too low on average. No molecule tested an oxidation, fluoride's attack on Si, or any bond of Si or Ge but Si–O, and nothing tested HfO₂, ZrO₂, a low-k film or any III–V compound but AlN. For Si–N bonds, ωB97M-V's barriers are 38 kJ/mol (40%) too low on average against six etch rates of silicon nitride, and they wrongly make it faster than silica in dilute HF. Water's own path also runs in such a bath, so a barrier above water's doesn't mean that this etchant slows the step. In our own tests, three new searches in place of the one, with an earlier and less thorough way of following them up, moved 102 barriers by 4 kJ/mol (6%) on average, 13 of them by over 10, and by at most 26. Converging and vibrating the structures again in a triple-zeta basis on every atom moved 21 smaller cases' barriers by 1.2 kJ/mol (1.4%) on average, and by at most 4. The forces leave out the grid's response. Adding it, on a finer grid, moved 34 structures' free energies by 0.3 kJ/mol on average (0.4% of a typical barrier), and by at most 3.", "separate_reactants": {"about": "The zero of every level is the cluster alone at 1 mol/L, and the etchant together with its waters at 1 mol/L, each in the continuum.", "cluster": {"centre": "Si2", "centre's_charge": 1.79, "centre's_neighbours": [{"atoms": "Si2–N5", "group": "N(Si)(Si), which leaves", "length_ang": 1.739, "bond_order": 0.7, "charge": -1.34, "hydrogen_bonds_accepted": 0}, {"atoms": "Si2–N1", "group": "NH₂", "length_ang": 1.707, "bond_order": 0.82, "charge": -1.05, "hydrogen_bonds_accepted": 0, "angle_from_the_leaving_atom": 119}, {"atoms": "Si2–N3", "group": "NH₂", "length_ang": 1.704, "bond_order": 0.83, "charge": -1.05, "hydrogen_bonds_accepted": 0, "angle_from_the_leaving_atom": 107}, {"atoms": "Si2–O4", "group": "OH", "length_ang": 1.661, "bond_order": 0.71, "charge": -0.91, "hydrogen_bonds_accepted": 0, "angle_from_the_leaving_atom": 101}], "highest_filled_eV": -9.498, "lowest_empty_eV": 0.801}, "etchant_with_its_waters": {"molecules": "NH₃ + 4 H₂O", "highest_filled_eV": -10.638, "imaginary_modes_counted_as_real_per_cm": ["34i"]}}, "mechanism": "associative: the centre takes a new group, and the bond breaks afterwards", "lowest_path_found": [{"point": "the reactants' complex", "molecules": "Si₃H₁₀N₃O⁻ + NH₄⁺ + 4 H₂O", "free_energy_at_25_C_kJ_per_mol": {"ωB97M-V": 24.4, "PBE0-D3(BJ)": 12.4, "r²SCAN-D4": 11.7, "LC-ωPBE-D3(BJ)": 19.1, "ωB97M-V in C-PCM": 32.7}, "energy_without_thermal_terms_by_ωB97M-V_kJ_per_mol": -43.2, "centre": "Si2", "centre's_charge": 1.74, "centre's_neighbours": [{"atoms": "Si2–N5", "group": "N(Si)(Si), which leaves", "length_ang": 1.756, "bond_order": 0.68, "charge": -1.33, "hydrogen_bonds_accepted": 0}, {"atoms": "Si2–N1", "group": "NH₂", "length_ang": 1.722, "bond_order": 0.79, "charge": -1.05, "hydrogen_bonds_accepted": 0, "angle_from_the_leaving_atom": 105}, {"atoms": "Si2–N3", "group": "NH₂", "length_ang": 1.748, "bond_order": 0.73, "charge": -1.01, "hydrogen_bonds_accepted": 1, "angle_from_the_leaving_atom": 114}, {"atoms": "Si2–O4", "group": "O", "length_ang": 1.606, "bond_order": 0.89, "charge": -1.03, "hydrogen_bonds_accepted": 3, "angle_from_the_leaving_atom": 108}]}, {"point": "saddle 1", "what": "Between the two ends of its descents, Si2–O8 forms, H17 moves from O8 to O10 and H29 moves from O10 to O4.", "unstable_mode_per_cm": "676i", "that_mode_mostly_changes": ["O10–H29", "O4–H29"], "free_energy_at_25_C_kJ_per_mol": {"ωB97M-V": 63.4, "PBE0-D3(BJ)": 51.5, "r²SCAN-D4": 43.6, "LC-ωPBE-D3(BJ)": 53.3, "ωB97M-V in C-PCM": 69.8}, "energy_without_thermal_terms_by_ωB97M-V_kJ_per_mol": -0.3, "centre": "Si2", "centre's_charge": 1.74, "centre's_neighbours": [{"atoms": "Si2–N5", "group": "N(Si)(Si), which leaves", "length_ang": 1.769, "bond_order": 0.64, "charge": -1.34, "hydrogen_bonds_accepted": 0}, {"atoms": "Si2–N1", "group": "NH₂", "length_ang": 1.712, "bond_order": 0.83, "charge": -1.03, "hydrogen_bonds_accepted": 0, "angle_from_the_leaving_atom": 116}, {"atoms": "Si2–N3", "group": "NH₃", "length_ang": 1.993, "bond_order": 0.42, "charge": -0.76, "hydrogen_bonds_accepted": 0, "angle_from_the_leaving_atom": 92}, {"atoms": "Si2–O4", "group": "OH", "length_ang": 1.641, "bond_order": 0.8, "charge": -0.95, "hydrogen_bonds_accepted": 1, "angle_from_the_leaving_atom": 114}, {"atoms": "Si2–O8", "group": "OH₂", "length_ang": 1.909, "bond_order": 0.41, "charge": -0.75, "hydrogen_bonds_accepted": 0, "angle_from_the_leaving_atom": 93}], "other_changing_bonds": [{"atoms": "O4–H29", "length_ang": 1.15, "bond_order": 0.48}, {"atoms": "O8–H17", "length_ang": 1.023, "bond_order": 0.66}, {"atoms": "O10–H29", "length_ang": 1.284, "bond_order": 0.37}]}, {"point": "intermediate 1", "what": "an adduct", "molecules": "Si₃H₁₃N₃O₂ + NH₃ + 3 H₂O", "free_energy_at_25_C_kJ_per_mol": {"ωB97M-V": 10.6, "PBE0-D3(BJ)": 8.3, "r²SCAN-D4": 2.6, "LC-ωPBE-D3(BJ)": 8.3, "ωB97M-V in C-PCM": 19.4}, "energy_without_thermal_terms_by_ωB97M-V_kJ_per_mol": -67.3, "centre": "Si2", "centre's_charge": 1.75, "centre's_neighbours": [{"atoms": "Si2–N5", "group": "N(Si)(Si), which leaves", "length_ang": 1.773, "bond_order": 0.65, "charge": -1.33, "hydrogen_bonds_accepted": 0}, {"atoms": "Si2–N1", "group": "NH₂", "length_ang": 1.746, "bond_order": 0.76, "charge": -0.99, "hydrogen_bonds_accepted": 1, "angle_from_the_leaving_atom": 117}, {"atoms": "Si2–N3", "group": "NH₃", "length_ang": 2.091, "bond_order": 0.36, "charge": -0.76, "hydrogen_bonds_accepted": 0, "angle_from_the_leaving_atom": 88}, {"atoms": "Si2–O4", "group": "OH", "length_ang": 1.661, "bond_order": 0.74, "charge": -0.9, "hydrogen_bonds_accepted": 1, "angle_from_the_leaving_atom": 115}, {"atoms": "Si2–O8", "group": "OH", "length_ang": 1.747, "bond_order": 0.58, "charge": -0.9, "hydrogen_bonds_accepted": 1, "angle_from_the_leaving_atom": 98}]}, {"point": "saddle 2", "what": "Between the two ends of its descents, Si2–N5 breaks.", "unstable_mode_per_cm": "78i", "that_mode_mostly_changes": ["Si2–N5"], "free_energy_at_25_C_kJ_per_mol": {"ωB97M-V": 75.8, "PBE0-D3(BJ)": 66.4, "r²SCAN-D4": 54.3, "LC-ωPBE-D3(BJ)": 77.3, "ωB97M-V in C-PCM": 78.1}, "energy_without_thermal_terms_by_ωB97M-V_kJ_per_mol": 9.7, "centre": "Si2", "centre's_charge": 1.83, "centre's_neighbours": [{"atoms": "Si2–N5", "group": "N(Si)(Si), which leaves", "length_ang": 2.87, "bond_order": 0.1, "charge": -1.36, "hydrogen_bonds_accepted": 1}, {"atoms": "Si2–N1", "group": "NH₃", "length_ang": 1.866, "bond_order": 0.52, "charge": -0.79, "hydrogen_bonds_accepted": 0, "angle_from_the_leaving_atom": 176}, {"atoms": "Si2–N3", "group": "NH₂", "length_ang": 1.688, "bond_order": 0.87, "charge": -1.04, "hydrogen_bonds_accepted": 0, "angle_from_the_leaving_atom": 79}, {"atoms": "Si2–O4", "group": "OH", "length_ang": 1.62, "bond_order": 0.78, "charge": -0.92, "hydrogen_bonds_accepted": 1, "angle_from_the_leaving_atom": 82}, {"atoms": "Si2–O8", "group": "OH", "length_ang": 1.632, "bond_order": 0.79, "charge": -0.93, "hydrogen_bonds_accepted": 0, "angle_from_the_leaving_atom": 82}]}, {"point": "the products' complex", "molecules": "SiH₈N₂O₃ + Si₂H₇N + NH₃ + 2 H₂O", "free_energy_at_25_C_kJ_per_mol": {"ωB97M-V": -17.1, "PBE0-D3(BJ)": -18.3, "r²SCAN-D4": -31.9, "LC-ωPBE-D3(BJ)": -17.3, "ωB97M-V in C-PCM": -1.2}, "energy_without_thermal_terms_by_ωB97M-V_kJ_per_mol": -95.8, "centre": "Si2", "centre's_charge": 1.8, "centre's_neighbours": [{"atoms": "Si2–N5", "group": "NH(Si)(Si), which leaves", "length_ang": 3.741, "bond_order": 0, "charge": -1.21, "hydrogen_bonds_accepted": 0}, {"atoms": "Si2–N1", "group": "NH₃", "length_ang": 1.977, "bond_order": 0.41, "charge": -0.76, "hydrogen_bonds_accepted": 0}, {"atoms": "Si2–N3", "group": "NH₃", "length_ang": 2.012, "bond_order": 0.41, "charge": -0.77, "hydrogen_bonds_accepted": 0}, {"atoms": "Si2–O4", "group": "OH", "length_ang": 1.683, "bond_order": 0.69, "charge": -0.93, "hydrogen_bonds_accepted": 0}, {"atoms": "Si2–O8", "group": "O", "length_ang": 1.592, "bond_order": 0.95, "charge": -1.13, "hydrogen_bonds_accepted": 2}, {"atoms": "Si2–O11", "group": "OH", "length_ang": 1.684, "bond_order": 0.68, "charge": -0.92, "hydrogen_bonds_accepted": 0}]}], "another_path": {"mechanism": "associative: the centre takes a new group, and the bond breaks afterwards", "points": ["the reactants' complex", "saddle 1", "intermediate 1", {"point": "saddle 3", "what": "Between the two ends of its descents, H28 moves from O4 to N9.", "unstable_mode_per_cm": "294i", "that_mode_mostly_changes": ["O4–H28", "N9–H28"], "free_energy_at_25_C_kJ_per_mol": {"ωB97M-V": 22.1, "PBE0-D3(BJ)": 16.3, "r²SCAN-D4": 6.8, "LC-ωPBE-D3(BJ)": 15.3, "ωB97M-V in C-PCM": 37.0}, "energy_without_thermal_terms_by_ωB97M-V_kJ_per_mol": -44.1, "note": "By ωB97M-V, with the thermal terms, it lies under a neighbouring minimum, and so is no barrier from that side.", "centre": "Si2", "centre's_charge": 1.74, "centre's_neighbours": [{"atoms": "Si2–N5", "group": "N(Si)(Si), which leaves", "length_ang": 1.782, "bond_order": 0.63, "charge": -1.33, "hydrogen_bonds_accepted": 0}, {"atoms": "Si2–N1", "group": "NH₂", "length_ang": 1.722, "bond_order": 0.81, "charge": -1.03, "hydrogen_bonds_accepted": 0, "angle_from_the_leaving_atom": 115}, {"atoms": "Si2–N3", "group": "NH₃", "length_ang": 2.175, "bond_order": 0.31, "charge": -0.76, "hydrogen_bonds_accepted": 0, "angle_from_the_leaving_atom": 86}, {"atoms": "Si2–O4", "group": "O", "length_ang": 1.632, "bond_order": 0.8, "charge": -0.98, "hydrogen_bonds_accepted": 3, "angle_from_the_leaving_atom": 114}, {"atoms": "Si2–O11", "group": "OH", "length_ang": 1.766, "bond_order": 0.56, "charge": -0.9, "hydrogen_bonds_accepted": 1, "angle_from_the_leaving_atom": 98}], "other_changing_bonds": [{"atoms": "O4–H28", "length_ang": 1.323, "bond_order": 0.32}, {"atoms": "N9–H28", "length_ang": 1.191, "bond_order": 0.54}], "other_imaginary_modes_counted_as_real_per_cm": ["17i"]}, {"point": "intermediate 2", "what": "an adduct", "molecules": "Si₃H₁₂N₃O₂⁻ + NH₄⁺ + 3 H₂O", "free_energy_at_25_C_kJ_per_mol": {"ωB97M-V": 25.5, "PBE0-D3(BJ)": 20.9, "r²SCAN-D4": 10.9, "LC-ωPBE-D3(BJ)": 19.4, "ωB97M-V in C-PCM": 37.1}, "energy_without_thermal_terms_by_ωB97M-V_kJ_per_mol": -40.6, "centre": "Si2", "centre's_charge": 1.74, "centre's_neighbours": [{"atoms": "Si2–N5", "group": "N(Si)(Si), which leaves", "length_ang": 1.782, "bond_order": 0.63, "charge": -1.33, "hydrogen_bonds_accepted": 0}, {"atoms": "Si2–N1", "group": "NH₂", "length_ang": 1.722, "bond_order": 0.81, "charge": -1.03, "hydrogen_bonds_accepted": 0, "angle_from_the_leaving_atom": 115}, {"atoms": "Si2–N3", "group": "NH₃", "length_ang": 2.211, "bond_order": 0.29, "charge": -0.77, "hydrogen_bonds_accepted": 0, "angle_from_the_leaving_atom": 86}, {"atoms": "Si2–O4", "group": "O", "length_ang": 1.625, "bond_order": 0.82, "charge": -1.0, "hydrogen_bonds_accepted": 3, "angle_from_the_leaving_atom": 114}, {"atoms": "Si2–O11", "group": "OH", "length_ang": 1.764, "bond_order": 0.56, "charge": -0.9, "hydrogen_bonds_accepted": 1, "angle_from_the_leaving_atom": 98}]}, {"point": "saddle 4", "what": "Between the two ends of its descents, Si2–N5 breaks.", "unstable_mode_per_cm": "91i", "that_mode_mostly_changes": ["Si2–N5"], "free_energy_at_25_C_kJ_per_mol": {"ωB97M-V": 78.8, "PBE0-D3(BJ)": 68.2, "r²SCAN-D4": 57.1, "LC-ωPBE-D3(BJ)": 77.3, "ωB97M-V in C-PCM": 92.4}, "energy_without_thermal_terms_by_ωB97M-V_kJ_per_mol": 2.9, "centre": "Si2", "centre's_charge": 1.79, "centre's_neighbours": [{"atoms": "Si2–N5", "group": "N(Si)(Si), which leaves", "length_ang": 2.674, "bond_order": 0.14, "charge": -1.36, "hydrogen_bonds_accepted": 1}, {"atoms": "Si2–N1", "group": "NH₃", "length_ang": 1.907, "bond_order": 0.47, "charge": -0.77, "hydrogen_bonds_accepted": 0, "angle_from_the_leaving_atom": 171}, {"atoms": "Si2–N3", "group": "NH₂", "length_ang": 1.729, "bond_order": 0.77, "charge": -1.01, "hydrogen_bonds_accepted": 1, "angle_from_the_leaving_atom": 84}, {"atoms": "Si2–O4", "group": "O", "length_ang": 1.579, "bond_order": 0.97, "charge": -1.05, "hydrogen_bonds_accepted": 2, "angle_from_the_leaving_atom": 87}, {"atoms": "Si2–O8", "group": "OH", "length_ang": 1.659, "bond_order": 0.73, "charge": -0.9, "hydrogen_bonds_accepted": 0, "angle_from_the_leaving_atom": 80}]}, "the products' complex"]}, "other_minima": [{"point": "intermediate 3", "what": "an adduct", "molecules": "Si₃H₁₃N₃O₂ + NH₃ + 3 H₂O", "free_energy_at_25_C_kJ_per_mol": {"ωB97M-V": -11.2, "PBE0-D3(BJ)": -16.1, "r²SCAN-D4": -23.1, "LC-ωPBE-D3(BJ)": -19.3, "ωB97M-V in C-PCM": 6.6}, "energy_without_thermal_terms_by_ωB97M-V_kJ_per_mol": -80.1, "centre": "Si2", "centre's_charge": 1.76, "centre's_neighbours": [{"atoms": "Si2–N5", "group": "N(Si)(Si), which leaves", "length_ang": 1.769, "bond_order": 0.64, "charge": -1.34, "hydrogen_bonds_accepted": 0}, {"atoms": "Si2–N1", "group": "NH₃", "length_ang": 2.039, "bond_order": 0.39, "charge": -0.75, "hydrogen_bonds_accepted": 0, "angle_from_the_leaving_atom": 90}, {"atoms": "Si2–N3", "group": "NH₃", "length_ang": 2.009, "bond_order": 0.4, "charge": -0.75, "hydrogen_bonds_accepted": 0, "angle_from_the_leaving_atom": 91}, {"atoms": "Si2–O4", "group": "O", "length_ang": 1.603, "bond_order": 0.9, "charge": -1.03, "hydrogen_bonds_accepted": 3, "angle_from_the_leaving_atom": 118}, {"atoms": "Si2–O11", "group": "OH", "length_ang": 1.651, "bond_order": 0.76, "charge": -0.94, "hydrogen_bonds_accepted": 0, "angle_from_the_leaving_atom": 115}]}], "ways_into_side_wells": [{"from": "intermediate 1", "to": "intermediate 3", "point": "saddle 5", "what": "Between the two ends of its descents, H13 moves from O8 to N1 and H17 moves from O4 to O8.", "unstable_mode_per_cm": "1067i", "that_mode_mostly_changes": ["O8–H13", "N1–H13"], "free_energy_at_25_C_kJ_per_mol": {"ωB97M-V": 38.1, "PBE0-D3(BJ)": 26.4, "r²SCAN-D4": 19.2, "LC-ωPBE-D3(BJ)": 27.0, "ωB97M-V in C-PCM": 53.3}, "energy_without_thermal_terms_by_ωB97M-V_kJ_per_mol": -25.6, "centre": "Si2", "centre's_charge": 1.77, "centre's_neighbours": [{"atoms": "Si2–N5", "group": "N(Si)(Si), which leaves", "length_ang": 1.768, "bond_order": 0.64, "charge": -1.35, "hydrogen_bonds_accepted": 0}, {"atoms": "Si2–N1", "group": "NH₃", "length_ang": 1.885, "bond_order": 0.56, "charge": -0.88, "hydrogen_bonds_accepted": 0, "angle_from_the_leaving_atom": 95}, {"atoms": "Si2–N3", "group": "NH₃", "length_ang": 2.029, "bond_order": 0.4, "charge": -0.75, "hydrogen_bonds_accepted": 0, "angle_from_the_leaving_atom": 90}, {"atoms": "Si2–O4", "group": "OH", "length_ang": 1.674, "bond_order": 0.72, "charge": -0.89, "hydrogen_bonds_accepted": 1, "angle_from_the_leaving_atom": 116}, {"atoms": "Si2–O11", "group": "OH", "length_ang": 1.66, "bond_order": 0.75, "charge": -0.9, "hydrogen_bonds_accepted": 1, "angle_from_the_leaving_atom": 116}], "other_changing_bonds": [{"atoms": "N1–H13", "length_ang": 1.279, "bond_order": 0.45}, {"atoms": "O8–H13", "length_ang": 1.235, "bond_order": 0.41}, {"atoms": "O8–H17", "length_ang": 1.694, "bond_order": 0.13}]}], "net_reaction": {"about": "That bond's reaction with the neutral reagent, between separate molecules in the continuum with no explicit water, each at 1 mol/L but for water, which is pure. Against eight measured equilibria, ωB97M-V's net reactions are 28 kJ/mol (109%) too favourable for the four in which HF replaces a borate's OH, and 6 (47%) off on average for the rest.", "smiles": "N[Si](N)(O)N([SiH3])[SiH3] + O >> N[Si](N)(O)O + [SiH3]N[SiH3]", "free_energy_at_25_C_kJ_per_mol": {"ωB97M-V": -39.5, "PBE0-D3(BJ)": -36.3, "r²SCAN-D4": -42.3, "LC-ωPBE-D3(BJ)": -33.7, "CCSD(T)": -39.2, "ωB97M-V in C-PCM": -41.5}, "energy_without_thermal_terms_by_ωB97M-V_kJ_per_mol": -18.7}, "other_saddles_or_held_points": {"about": "These are the structures' own B3LYP-D4 energies, with no thermal terms, above the reactants' complex. None is on the paths above.", "list": [{"between": ["intermediate 3", "intermediate 2"], "is_a_saddle": true, "energy_kJ_per_mol": 36.1, "changing_bonds_ang": ["N–H 1.20", "O–H 1.33"]}, {"between": ["the reactants' complex", "a side reaction's product"], "is_a_saddle": true, "energy_kJ_per_mol": 44.6, "changing_bonds_ang": ["Si–N 2.01", "Si–O 2.02", "N–H 1.47", "O–H 1.09"]}, {"between": ["an adduct", "an adduct"], "is_a_saddle": true, "energy_kJ_per_mol": 50.5, "changing_bonds_ang": ["N–H 1.33", "O–H 1.18"]}, {"between": ["intermediate 1", "an adduct"], "is_a_saddle": true, "energy_kJ_per_mol": 52.2, "changing_bonds_ang": ["O–H 1.15", "O–H 1.02", "O–H 1.28"]}, {"between": ["the reactants' complex", "an adduct"], "is_a_saddle": true, "energy_kJ_per_mol": 59.2, "changing_bonds_ang": ["Si–O 2.08", "N–H 1.42", "O–H 1.12"]}, {"between": ["the products' complex", "an adduct"], "is_a_saddle": true, "energy_kJ_per_mol": 79.5, "changing_bonds_ang": ["Si–N 2.49"]}]}, "starts_in_the_search": 9376, "series": ["Si–N(SiH₃)₂, with NH₂ or OH on the centre, in which what changes is the number of OH groups on the centre", "Si(NH₂)₂(OH)–N(SiH₃)₂ with each etchant"], "structures_ang": {"the separate cluster": ["N 1.987 1.061 -0.650", "Si 0.442 0.920 0.064", "N -0.591 1.899 -0.873", "O 0.625 1.279 1.675", "N -0.298 -0.651 0.162", "Si -0.706 -1.479 -1.315", "Si -0.677 -1.384 1.695", "H 2.804 0.683 -0.176", "H 2.095 1.005 -1.660", "H -1.601 1.843 -0.770", "H -0.300 2.818 -1.198", "H 1.101 2.090 1.905", "H -0.417 -2.929 -1.187", "H 0.102 -0.922 -2.426", "H -2.144 -1.333 -1.663", "H 0.535 -1.674 2.501", "H -1.361 -2.672 1.405", "H -1.596 -0.552 2.509"], "the reactants' complex": ["N 1.638 0.867 -0.905", "Si 0.064 0.174 -0.841", "N 0.275 -1.356 -1.658", "O -0.615 -0.115 0.586", "N -0.961 1.318 -1.694", "Si -2.441 1.809 -0.934", "Si -0.428 1.973 -3.209", "O 2.210 -2.809 -0.248", "N 0.829 -1.855 2.088", "O 2.013 0.272 3.652", "O -2.604 -1.871 0.773", "O -0.154 1.536 2.580", "H 2.446 0.308 -0.635", "H 1.771 1.836 -0.623", "H 0.607 -1.309 -2.622", "H 2.829 0.630 3.274", "H 2.120 -3.742 -0.491", "H -3.366 0.672 -0.694", "H -2.226 2.505 0.360", "H -3.125 2.766 -1.844", "H 0.435 3.174 -3.051", "H 0.347 0.954 -3.960", "H -1.600 2.373 -4.029", "H -0.540 -1.972 -1.636", "H 1.529 -2.328 -0.804", "H 1.397 -1.264 2.725", "H 1.435 -2.351 1.406", "H 0.282 -2.531 2.629", "H -0.356 0.952 1.782", "H 1.285 0.832 3.276", "H -1.878 -1.187 0.683", "H -3.359 -1.482 0.309", "H 0.191 -1.209 1.531", "H -0.049 2.430 2.224"], "saddle 1": ["N 0.665 -0.555 1.835", "Si 0.252 -0.166 0.220", "N 1.116 -1.865 -0.362", "O 1.122 0.632 -0.919", "N -1.332 -0.721 -0.339", "Si -1.866 -0.211 -1.903", "Si -2.251 -1.745 0.709", "O -0.435 1.496 0.861", "N -3.011 1.872 1.276", "O 0.635 3.007 -0.902", "O 3.653 0.219 -1.598", "O 4.082 -1.744 0.246", "H 1.142 -1.403 2.122", "H 0.474 0.071 2.610", "H 1.045 -1.965 -1.377", "H 2.121 -1.903 -0.128", "H -0.110 2.262 0.265", "H -1.865 1.269 -2.030", "H -3.250 -0.697 -2.131", "H -1.004 -0.747 -2.990", "H -2.631 -1.077 1.980", "H -1.493 -2.973 1.070", "H -3.497 -2.157 0.015", "H 0.685 -2.701 0.043", "H -1.457 1.612 1.010", "H -3.354 1.308 2.057", "H -3.590 1.634 0.467", "H -3.213 2.848 1.505", "H 0.968 1.769 -0.979", "H 1.391 3.497 -0.549", "H 4.107 1.064 -1.464", "H 2.697 0.391 -1.353", "H 4.041 -0.984 -0.387", "H 4.163 -1.336 1.121"], "intermediate 1": ["N 1.394 -0.070 -1.276", "Si -0.011 0.362 -0.333", "N -1.091 -0.462 -1.923", "O -0.933 -0.696 0.555", "N -0.785 1.918 -0.684", "Si -0.040 2.965 -1.840", "Si -2.217 2.324 0.197", "O 0.928 0.852 1.056", "N -0.767 -0.881 3.247", "O 2.567 -1.172 2.003", "O 2.105 -2.667 -0.406", "O -0.596 -3.396 -0.020", "H 1.347 -0.157 -2.288", "H 1.872 -1.781 -0.800", "H -2.093 -0.377 -1.742", "H -0.918 -0.011 -2.826", "H -0.822 -0.707 1.564", "H 0.032 2.334 -3.186", "H 1.354 3.313 -1.452", "H -0.824 4.219 -1.951", "H -2.019 2.191 1.664", "H -3.361 1.445 -0.169", "H -2.600 3.726 -0.103", "H -0.902 -1.461 -2.046", "H 1.457 1.650 0.918", "H -0.795 0.024 3.721", "H -1.520 -1.446 3.645", "H 0.113 -1.326 3.517", "H 1.996 -0.423 1.706", "H 2.279 0.357 -1.007", "H 2.526 -1.799 1.254", "H 2.783 -3.043 -0.988", "H 0.365 -3.339 -0.201", "H -0.823 -2.463 0.195"], "saddle 2": ["N 2.463 -0.905 -1.135", "Si 0.771 -0.210 -0.768", "N -0.131 -1.469 -1.439", "O 0.785 -0.135 0.850", "N -1.892 0.802 -0.412", "Si -2.783 0.757 -1.841", "Si -2.382 0.249 1.105", "O 0.973 1.234 -1.499", "N 1.089 2.153 2.029", "O 0.929 -2.446 2.233", "O -0.593 3.093 -0.367", "O 2.644 -3.376 0.293", "H 2.597 -1.835 -0.675", "H 3.204 -0.287 -0.786", "H 0.282 -2.148 -2.073", "H -1.144 -1.461 -1.479", "H 0.558 2.811 1.449", "H -4.191 1.266 -1.730", "H -2.936 -0.610 -2.444", "H -2.136 1.584 -2.904", "H -2.121 -1.202 1.369", "H -3.856 0.405 1.359", "H -1.719 0.987 2.220", "H -1.201 2.252 -0.333", "H 0.436 2.005 -1.174", "H 0.926 0.785 1.349", "H 2.051 2.495 2.082", "H 0.701 2.192 2.974", "H 0.048 -2.849 2.239", "H 2.642 -1.032 -2.139", "H 0.809 -1.574 1.777", "H -1.049 3.726 -0.940", "H 2.230 -4.100 -0.202", "H 2.000 -3.155 1.011"], "the products' complex": ["N 2.596 1.061 2.208", "Si 1.429 -0.342 1.446", "N 0.245 -1.878 0.913", "O 2.644 -1.420 1.882", "N -0.965 1.958 -0.280", "Si -2.212 1.745 0.883", "Si -1.009 2.799 -1.779", "O 1.365 0.346 0.011", "N -2.203 -1.054 -1.985", "O 0.567 -0.710 -2.242", "O 0.346 0.079 2.665", "O 1.419 -3.171 -1.559", "H 2.842 0.913 3.191", "H 3.473 1.128 1.685", "H 0.032 -2.543 1.663", "H 0.665 -2.420 0.140", "H -0.106 1.382 -0.137", "H -2.484 0.305 1.145", "H -1.906 2.375 2.196", "H -3.452 2.372 0.356", "H -1.621 2.026 -2.897", "H -1.806 4.047 -1.638", "H 0.376 3.145 -2.187", "H -2.605 -1.810 -2.544", "H 0.858 -0.295 -1.367", "H -0.474 -0.427 2.740", "H -2.451 -1.246 -1.012", "H -2.698 -0.199 -2.248", "H -0.420 -0.824 -2.160", "H 2.523 -2.354 1.662", "H -0.652 -1.534 0.559", "H 2.147 1.979 2.146", "H 2.387 -3.156 -1.548", "H 1.150 -2.275 -1.906"], "saddle 3": ["N 1.698 1.645 -0.391", "Si 0.524 0.489 0.110", "N 2.270 -0.745 0.508", "O -0.036 -0.804 -0.712", "N 0.223 0.429 1.866", "Si 0.992 1.613 2.857", "Si -0.835 -0.796 2.458", "O -1.189 1.932 -2.957", "N -2.469 -0.944 -1.328", "O 0.343 -0.425 -3.403", "O -0.842 1.520 -0.323", "O 0.452 -3.388 -0.484", "H 1.421 2.514 -0.836", "H 2.703 1.512 -0.393", "H 2.752 -1.013 -0.354", "H 2.967 -0.313 1.119", "H -2.133 1.818 -3.139", "H 0.632 3.001 2.461", "H 2.476 1.518 2.809", "H 0.572 1.419 4.269", "H -0.274 -2.164 2.277", "H -2.153 -0.781 1.770", "H -1.071 -0.595 3.910", "H 1.979 -1.614 0.959", "H -1.097 1.805 -1.971", "H -2.703 -0.235 -2.028", "H -2.680 -1.866 -1.718", "H -1.321 -0.853 -1.023", "H 0.304 -0.650 -2.440", "H -0.186 0.400 -3.436", "H -0.876 2.357 0.160", "H -3.066 -0.797 -0.510", "H 0.327 -3.590 0.455", "H 0.294 -2.400 -0.546"], "intermediate 2": ["N 1.723 1.522 -0.473", "Si 0.484 0.484 0.120", "N 2.202 -0.727 0.806", "O -0.065 -0.903 -0.524", "N 0.103 0.683 1.849", "Si 0.840 1.991 2.696", "Si -1.003 -0.437 2.553", "O -1.192 1.394 -3.190", "N -2.512 -1.078 -1.201", "O 0.414 -3.439 -0.043", "O -0.824 1.475 -0.529", "O 0.407 -0.966 -3.206", "H 1.501 2.326 -1.051", "H 2.722 1.366 -0.394", "H 2.721 -1.131 0.022", "H 2.877 -0.227 1.388", "H -0.780 2.182 -3.573", "H 0.540 3.308 2.071", "H 2.322 1.868 2.758", "H 0.331 2.024 4.091", "H -0.454 -1.819 2.609", "H -2.282 -0.513 1.797", "H -1.318 -0.020 3.943", "H 1.857 -1.512 1.360", "H -1.049 1.477 -2.206", "H -2.584 -1.204 -2.215", "H -2.957 -1.878 -0.741", "H -1.417 -0.979 -0.886", "H 0.267 -2.459 -0.216", "H 0.781 -3.783 -0.869", "H -0.849 2.378 -0.183", "H -3.021 -0.228 -0.943", "H 0.326 -1.020 -2.219", "H -0.109 -0.156 -3.401"], "saddle 4": ["N 2.601 -0.837 -1.286", "Si 0.878 -0.218 -0.756", "N 0.014 -1.339 -1.748", "O 0.917 -0.455 0.805", "N -1.525 0.892 -0.380", "Si -2.341 1.330 -1.794", "Si -2.203 0.004 0.893", "O 1.184 1.309 -1.327", "N 1.016 1.640 2.393", "O 0.311 -3.918 -0.509", "O -0.782 3.219 0.879", "O 0.740 -2.759 2.022", "H 3.343 -0.314 -0.807", "H 2.788 -0.749 -2.293", "H 0.365 -1.468 -2.698", "H -0.996 -1.224 -1.791", "H 1.971 1.998 2.487", "H -3.692 1.943 -1.579", "H -2.584 0.206 -2.759", "H -1.552 2.341 -2.564", "H -2.049 -1.479 0.782", "H -3.686 0.214 1.029", "H -1.642 0.379 2.223", "H -0.351 3.773 0.212", "H 0.442 1.915 -1.184", "H 0.412 2.356 1.932", "H 1.002 0.752 1.770", "H 0.648 1.429 3.325", "H 0.196 -3.056 -0.980", "H 2.739 -1.825 -1.045", "H 0.472 -3.640 0.420", "H -1.076 2.385 0.381", "H 0.824 -1.863 1.563", "H 1.619 -2.941 2.385"], "intermediate 3": ["N 0.533 1.665 -0.168", "Si 0.213 -0.345 -0.033", "N 0.032 -2.342 0.069", "O -0.519 -0.151 1.380", "N -0.791 -0.293 -1.489", "Si -0.022 -0.448 -3.032", "Si -2.499 -0.102 -1.278", "O -1.830 1.993 2.195", "N 3.715 1.295 -0.652", "O 1.090 -0.030 3.506", "O 1.819 -0.621 -0.302", "O -2.219 -1.824 2.503", "H -0.354 2.166 -0.080", "H 0.961 1.975 -1.045", "H 0.399 -2.822 -0.757", "H 0.541 -2.714 0.876", "H -1.335 1.186 1.861", "H 0.650 -1.766 -3.186", "H -1.035 -0.311 -4.106", "H 1.018 0.598 -3.225", "H -2.834 1.186 -0.615", "H -3.162 -0.133 -2.604", "H -3.072 -1.189 -0.440", "H 3.552 1.910 -1.454", "H -2.490 2.170 1.509", "H 2.478 0.132 -0.423", "H 3.856 1.905 0.157", "H 4.609 0.829 -0.823", "H 0.474 -0.079 2.719", "H 0.505 -0.028 4.277", "H -0.942 -2.636 0.180", "H 1.130 2.006 0.591", "H -1.570 -1.202 2.054", "H -2.901 -1.980 1.834"], "saddle 5": ["N 0.151 1.892 0.070", "Si -0.100 0.054 0.404", "N -0.370 -1.879 0.957", "O -1.250 0.365 1.579", "N -0.730 -0.319 -1.205", "Si 0.406 -0.767 -2.435", "Si -2.439 -0.231 -1.479", "O -1.867 2.914 1.132", "N 3.486 1.451 0.064", "O 2.945 -2.579 0.263", "O 1.508 -0.276 0.650", "O -3.371 -1.151 2.456", "H -0.859 2.525 0.533", "H 0.302 2.101 -0.919", "H 0.179 -2.524 0.384", "H -0.085 -2.037 1.928", "H -1.569 1.313 1.598", "H 1.055 -2.074 -2.145", "H -0.294 -0.871 -3.737", "H 1.490 0.243 -2.552", "H -2.722 -0.536 -2.902", "H -3.179 -1.205 -0.633", "H -2.975 1.118 -1.163", "H 3.603 2.243 0.701", "H -1.566 3.560 1.788", "H 4.370 0.936 0.074", "H 3.386 1.843 -0.875", "H 2.209 0.431 0.440", "H 2.692 -2.868 -0.626", "H 2.415 -1.758 0.409", "H -1.347 -2.176 0.889", "H 0.952 2.289 0.567", "H -3.816 -1.421 1.638", "H -2.608 -0.609 2.145"]}, "run_times": ["search by a learned potential (OrbMol-v2) plus a model of solvation (34 atoms): 929 s on 32 vCPUs (Intel Xeon).", "convergence of saddles, with the descents to their ends, by B3LYP-D4 in C-PCM water, in PySCF, 9 runs (34 atoms): 517 to 2,494 s each on 16 vCPUs (AMD EPYC, Intel Xeon).", "relaxation of the lowest candidates by B3LYP-D4 in C-PCM water, in PySCF, 6 runs (34 atoms): 113 to 791 s each on 16 vCPUs (AMD EPYC, Intel Xeon).", "vibrations by B3LYP-D4 in C-PCM water, in PySCF, 10 runs (34 atoms): 691 to 1,334 s each on 32 vCPUs (AMD EPYC, Intel Xeon).", "def2-TZVPD single points in PySCF, in four functionals in SMD water, and in ωB97M-V also in C-PCM and a vacuum, 11 runs (34 atoms): 786 to 957 s each on 8 vCPUs (AMD EPYC, Intel Xeon).", "search by a learned potential (OrbMol-v2) plus a model of solvation, 4 runs (11 to 18 atoms): 59 to 433 s each on 16 vCPUs (AMD EPYC, Intel Xeon).", "relaxation of the lowest candidates by B3LYP-D4 in C-PCM water, in PySCF (18 atoms): 172 s on 8 vCPUs (AMD EPYC).", "vibrations by B3LYP-D4 in C-PCM water, in PySCF (18 atoms): 368 s on 16 vCPUs (AMD EPYC).", "relaxation of the lowest candidates by B3LYP-D4 in C-PCM water, in PySCF, 8 runs (3 to 16 atoms): 17 to 155 s each on 4 vCPUs (AMD EPYC).", "vibrations by B3LYP-D4 in C-PCM water, in PySCF, 5 runs (3 to 16 atoms): 7 to 268 s each on 4 vCPUs (AMD EPYC).", "def2-TZVPD single points in PySCF, in four functionals in SMD water, and in ωB97M-V also in C-PCM and a vacuum, 6 runs (3 to 18 atoms): 18 to 301 s each on 4 vCPUs (AMD EPYC).", "search by a learned potential (OrbMol-v2) plus a model of solvation, 2 runs (3 to 10 atoms): 10 to 133 s each on 4 vCPUs (AMD EPYC)."]}